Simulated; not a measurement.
{"formula": "HgZn2S3", "space_group": "Fdd2", "property": "elastic stiffness", "method": {"name": "r²SCAN, from the stresses under strains of about 1% with the atoms relaxed, at 0 K", "program": "dft", "known_error": "In our tests of r²SCAN on semiconductors and insulators without moments, the bulk modulus was typically 6% from the measured one (167 crystals), and the shear modulus 4%, mostly too high (57)."}, "notes": ["The constants are the independent ones, in Voigt's notation, with x along a and y in the plane of a and b.", "The first three moduli are a polycrystal's, as Hill's means of Reuss's and Voigt's bounds, and they give the sound speeds and the Debye temperature. The hydrostatic bulk modulus is a single crystal's, in the limit of zero pressure. The minimum conductivity is Cahill's estimate of what vibrations alone would carry in the same solid fully disordered, at high temperature, and isn't the crystal's.", "An elastically stable crystal can still have unstable vibrations.", "The values leave out spin–orbit coupling.", "The remaining notes are on the crystal's structure and ground state.", "The gap in r²SCAN is typically 20 to 30% too narrow, by our tests."], "structure": {"cell": {"a": 7.88, "b": 23.652, "c": 11.056}, "sites": [["Hg", "16b", 0.0033, 0.1707, 0], ["Zn", "8a", 0, 0, 0.4993], ["Zn", "8a", 0, 0, 0.9994], ["Zn", "16b", 0.0003, 0.165, 0.4996], ["S", "16b", 0.0012, 0.2584, 0.1338], ["S", "16b", 0.0161, 0.4207, 0.6224], ["S", "16b", 0.0174, 0.0824, 0.617]], "relaxed_in": "r²SCAN", "starting_structure": "a calculated one from the Alexandria database"}, "values": {"bulk_modulus_GPa": 71.0, "shear_modulus_GPa": 27.1, "young_modulus_GPa": 72.0, "poisson_ratio": 0.33, "elastically_stable": true, "elastic_constants_GPa": {"C11": 114, "C12": 38.0, "C13": 60.2, "C22": 117, "C23": 60.2, "C33": 91.0, "C44": 38.2, "C55": 38.4, "C66": 16.3}, "density_g_per_cm3": 5.51, "hydrostatic_bulk_modulus_GPa": 71.0, "bulk_modulus_bounds_GPa": [71.0, 71.0], "shear_modulus_bounds_GPa": [24.6, 29.5], "universal_anisotropy_index": 0.98, "bulk_over_shear_modulus": 2.62, "young_moduli_along_x_y_z_GPa": [74.2, 76.9, 43.8], "linear_compressibilities_along_x_y_z_per_TPa": [4.67, 4.51, 4.92], "longitudinal_sound_speed_km_per_s": 4.41, "transverse_sound_speed_km_per_s": 2.22, "mean_sound_speed_km_per_s": 2.48, "debye_temperature_K": 266, "minimum_lattice_thermal_conductivity_W_per_m_K": 0.64}, "ground_state": {"method": "r²SCAN", "program": "dft", "energy_above_hull_meV_per_atom": 21, "magnetic_order": "none"}, "run_times": {"this_property": ["r²SCAN relaxation in a fixed cell for the elastic constants, 7 runs (24 atoms, 48 k-points): from 61 s (1 step) to 3.6 min (4 steps) on 4 vCPUs, summing to 13 min."]}}